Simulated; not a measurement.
{"formula": "Y2PtZn16", "space_group": "R3m", "property": "Bader charges", "method": {"name": "r²SCAN, with Bader's analysis of the density", "program": "our DFT code", "known_error": "In our tests on over 100 crystals, our DFT code's and VASP's mean charges of an element differed by 0.01 e in the median, and by about 0.3 e at most, in perchlorates, where our DFT code's match a calculation with all the electrons."}, "notes": ["Sites are numbered by element in the order of the structure's list, and are given only where an element's atoms differ by 0.05 e or more.", "A Bader charge is not an oxidation state: in a salt it's usually smaller, and in an alloy it also counts how the atoms share the space.", "Our own script averages the atoms' charges, and gives any maximum of the density on a bond between two like atoms of a non-metal or metalloid to those atoms.", "Electrons between the atoms, as in an electride, count as an atom's unless the density has a maximum there.", "The values leave out spin–orbit coupling."], "values": {"mean_charges_e": {"Y": 1.65, "Pt": -1.2, "Zn": -0.13}, "charges_of_unlike_sites_e": {"Zn1": 0.02, "Zn2": -0.12, "Zn3": -0.04, "Zn4": -0.24, "Zn5": -0.15}, "mean_basin_volumes_Å3": {"Y": 16.3, "Pt": 21.5, "Zn": 15.0}}, "structure": {"cell": {"a": 8.851, "c": 12.999}, "sites": [["Y", "3a", 0, 0, 0], ["Y", "3a", 0, 0, 0.3284], ["Pt", "3a", 0, 0, 0.5619], ["Zn", "3a", 0, 0, 0.7639], ["Zn", "9b", 0.1639, 0.8361, 0.1486], ["Zn", "9b", 0.1656, 0.8344, 0.4947], ["Zn", "9b", 0.1714, 0.8286, 0.8432], ["Zn", "18c", 0.0419, 0.3748, 0.3276]], "relaxed_in": "r²SCAN", "starting_structure": "a calculated one from the Alexandria database"}, "ground_state": {"method": "r²SCAN", "program": "our DFT code", "energy_above_hull_meV_per_atom": 6, "magnetic_order": "none"}, "run_times": {"this_property": ["Our DFT code, r²SCAN single point with Bader charges (19 atoms, 400 k-points): 34 s on 16 vCPUs (AMD EPYC)."]}}